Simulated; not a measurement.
{"material": "amorphous SiO₂/largely crystalline HfO₂ with an oxide layer of 75% Ba and 25% Eu", "family": "dipole layers between amorphous silica and largely crystalline hafnia", "design": {"dopant": "Eu", "codopant": "Ba", "share": 75}, "added_cations_1e14_per_cm2": {"Ba": 5.44, "Eu": 1.81}, "method": "Learned potentials made this structure. NEP89 quenched the two films, and PET-MAD relaxed them, and then, with every mass set to 25 u, melted the middle of the stack at 5000 K, held it at 3200 K for 4.5 ps, cooled it to 1400 K in 9 ps and then to 100 K, and relaxed it. r²SCAN in VASP at 420 eV (PAW, Γ point, dipole correction) then relaxed it for up to 12 steps, towards 0.12 eV/Å. Atoms tagged 0 stayed where the potentials put them, and those tagged 2 moved as one body. A threshold shift is the vacuum step of a blank, which is the same stack with a layer of HfO₂, less this stack's. The learned potential is poor for open 4f shells, so it melted Y in place of Eu, and only the DFT relaxation tells the two apart. There Eu is trivalent, with its 4f electrons held in the core, so their levels are left out of the gap. Our DFT code has no PAW file of Eu, Gd or Yb with 4f in the core, so VASP calculated these cells. The undoped ones are our DFT code's.", "check_against_measurements": "This method missed its check: for six elements, differences between mean shifts were 0.32 V off, where 0.25 was allowed and predicting no change gives 0.44. That supports a large change's direction, and not its size. The other quantities are unchecked. No measured shift was compared for Ba. No measured shift was compared for Eu.", "limits": "There is no silicon channel, gate metal or fixed charge, and the layer was put at the interface by hand. The potentials have no explicit long-range electrostatics. PET-MAD's energies favour large dipoles more than r²SCAN's do, so it probably exaggerates differences between layers. The slab's free faces can set its gap. The melt's height is fixed by an assumed volume for each oxide, which the added thickness mostly repeats.", "note": "This is one small glass. Its step scatters from glass to glass by 0.6 to 1.2 V, depending on the layer, so only the mean of many is a prediction. A state's shares are of its weight inside VASP's PAW spheres, and another division would give other shares.", "zero_of_the_shifts": "The blank only adds HfO₂ to HfO₂, which should shift nothing, yet its vacuum step lies 0.26 ± 0.05 V from that of the stack with no layer, for an unknown cause. So the zero of these shifts is unsure by about that much, and those from the blank were mostly more negative than the measured ones.", "threshold_shift_of_all_cells_V": {"mean": -1.198, "standard_error": 0.086, "cells": 127, "mean_from_the_stack_with_no_layer": -0.934}, "r2SCAN": {"vacuum_step_hafnia_less_silica_eV": 0.834, "slab_gap_eV": 3.072, "highest_filled_state_shares": {"Si": 0.0, "O": 0.9, "Hf": 0.03, "Ba": 0.05, "Eu": 0.02}, "lowest_empty_state_shares": {"Si": 0.37, "O": 0.6, "Hf": 0.0, "Ba": 0.03, "Eu": 0.0}, "threshold_shift_V": -2.361, "largest_force_left_eV_per_angstrom": 0.112, "dopants": {"Ba": {"effective_coordination_number": 5.37, "oxygen_bond_angstrom": 2.701, "share_of_its_oxygens_on_Si": 0.43, "share_of_its_oxygens_on_Hf": 0.65}, "Eu": {"effective_coordination_number": 5.67, "oxygen_bond_angstrom": 2.334, "share_of_its_oxygens_on_Si": 0.0, "share_of_its_oxygens_on_Hf": 1.0}}, "Si_O_Si_bridges": 44, "oxygens_on_one_Si": 8, "O_O_bonds": 0}, "structure_from_the_learned_potentials": {"cell_angstrom": [10.5, 10.5, 30.0], "elements": "Si Si O O Si O Si O Si Si O O O O O O Si O O Si O O Si O O O O O Si O O O O Si O O Si Si O O Si O Si Si O O Si Si O O O O O O Si O O O O O O O Si O O Si O Si Si O O Si O O O Hf Hf O Hf Hf O Hf Hf O O O O O O Hf O O O O O O O O O Hf Hf O O O Hf Hf O O O Hf O O O O Hf O Hf O O Hf Hf O Hf Hf Hf Hf O O O O O Hf O Hf O O O O O Hf O O O Hf Ba Ba O O O O Ba Ba O Eu Ba O O O O Ba Eu", "tags": "10101111000111100010000110110000000110011110001110101001110001100001000111221222111212212211122122212112111212222121112212112121112222112121112211111111111111111", "positions_angstrom": [[0.099, 1.521, 12.733], [3.743, 7.962, 6.35], [9.618, 8.526, 10.899], [6.683, 7.696, 8.245], [10.239, 6.866, 14.669], [1.265, 7.757, 9.754], [6.352, 9.538, 12.147], [2.694, 5.621, 9.404], [7.82, 4.75, 7.403], [2.595, 2.684, 7.679], [5.491, 1.182, 6.516], [3.486, 1.198, 15.444], [5.009, 5.535, 12.735], [5.767, 0.387, 12.851], [6.114, 9.772, 10.536], [7.615, 5.301, 8.921], [2.109, 6.927, 8.659], [10.08, 1.79, 8.516], [6.081, 6.743, 10.619], [6.416, 6.373, 9.129], [4.412, 10.348, 8.478], [3.906, 3.559, 7.998], [4.159, 0.345, 6.942], [7.872, 9.382, 12.592], [5.69, 8.099, 12.656], [9.396, 4.462, 7.239], [4.411, 2.828, 12.792], [4.36, 1.166, 10.767], [6.806, 7.455, 6.633], [1.114, 6.364, 7.527], [6.284, 1.548, 9.013], [2.072, 2.208, 9.116], [2.573, 7.153, 5.498], [4.028, 4.717, 9.119], [5.128, 5.672, 8.466], [0.57, 1.866, 11.142], [10.473, 8.758, 9.553], [6.64, 1.864, 7.447], [7.368, 5.939, 6.377], [2.513, 4.844, 12.485], [2.492, 0.486, 14.428], [9.548, 2.658, 13.056], [9.428, 9.073, 12.435], [9.496, 8.738, 6.705], [3.752, 9.564, 6.05], [1.523, 3.654, 7.006], [4.44, 1.249, 12.387], [0.741, 1.376, 9.604], [4.404, 4.156, 10.581], [0.493, 5.216, 5.31], [7.639, 5.991, 12.62], [6.892, 3.44, 7.17], [2.054, 9.499, 14.871], [9.544, 8.254, 8.266], [1.056, 6.641, 5.935], [0.664, 10.236, 9.516], [3.238, 0.308, 12.942], [1.258, 1.521, 13.927], [3.296, 7.754, 7.914], [2.926, 1.389, 6.789], [8.011, 1.134, 7.05], [2.583, 7.525, 20.136], [3.978, 4.317, 12.169], [10.473, 7.84, 5.753], [5.292, 7.533, 6.017], [9.605, 1.288, 7.022], [10.063, 10.273, 6.64], [5.315, 0.434, 9.696], [0.107, 3.94, 6.302], [7.954, 8.522, 6.163], [10.096, 2.412, 5.913], [6.231, 6.533, 12.219], [5.478, 1.032, 18.385], [9.228, 4.177, 16.679], [1.817, 4.095, 22.873], [8.536, 0.594, 24.255], [4.548, 2.446, 16.766], [4.535, 7.6, 22.68], [3.29, 0.596, 24.265], [5.95, 2.346, 23.154], [2.919, 4.328, 20.044], [2.015, 9.713, 19.539], [1.872, 2.567, 19.364], [9.787, 4.098, 22.669], [8.631, 2.228, 20.21], [9.786, 0.597, 22.673], [4.586, 2.349, 24.631], [5.834, 9.33, 20.998], [4.535, 0.6, 22.677], [0.703, 5.846, 23.155], [8.511, 10.135, 16.759], [2.553, 2.562, 17.592], [4.053, 4.107, 15.803], [9.784, 7.597, 22.67], [1.816, 7.598, 22.875], [1.284, 9.081, 17.745], [9.834, 2.349, 24.629], [7.394, 9.347, 24.679], [7.393, 5.842, 24.684], [9.542, 8.885, 17.716], [5.95, 9.346, 23.157], [8.017, 7.729, 18.288], [10.417, 6.992, 18.749], [2.143, 2.346, 24.69], [1.552, 5.956, 19.358], [9.839, 0.658, 20.572], [3.003, 1.042, 20.179], [2.144, 9.347, 24.689], [0.468, 4.077, 19.032], [3.288, 7.596, 24.266], [7.065, 0.596, 22.863], [4.536, 4.104, 22.679], [1.815, 0.596, 22.876], [3.991, 9.423, 19.266], [0.703, 2.346, 23.158], [9.062, 9.573, 19.637], [8.547, 5.815, 17.495], [5.615, 5.897, 21.032], [9.835, 9.342, 24.629], [8.539, 7.593, 24.256], [9.625, 3.977, 20.542], [7.392, 2.344, 24.678], [4.964, 0.577, 20.22], [4.626, 7.718, 20.38], [0.702, 9.345, 23.158], [2.266, 7.933, 16.364], [7.066, 4.096, 22.864], [4.115, 7.703, 15.864], [6.902, 5.778, 16.466], [6.297, 2.268, 15.938], [7.062, 7.594, 22.871], [3.288, 4.096, 24.266], [9.834, 5.844, 24.626], [8.538, 4.093, 24.254], [0.265, 5.79, 21.05], [0.556, 2.405, 21.101], [4.585, 5.847, 24.641], [2.377, 6.215, 17.5], [2.142, 5.847, 24.686], [4.9, 4.16, 20.332], [0.749, 9.512, 21.063], [0.658, 0.824, 19.048], [4.587, 9.349, 24.635], [5.948, 5.844, 23.162], [3.031, 7.598, 13.055], [8.059, 1.987, 17.634], [9.94, 5.404, 14.133], [5.2, 7.076, 18.679], [9.595, 7.286, 16.112], [8.385, 5.249, 19.57], [6.036, 9.145, 17.145], [7.504, 4.001, 14.528], [1.376, 6.87, 14.913], [4.784, 5.736, 17.008], [1.405, 3.94, 15.609], [10.004, 7.968, 13.452], [5.166, 3.906, 18.393], [10.215, 10.447, 12.624], [5.637, 2.396, 20.978], [10.046, 4.845, 11.739], [9.032, 7.333, 20.408]]}, "structure_after_r2SCAN": {"cell_angstrom": [10.5, 10.5, 30.0], "elements": "Si Si O O Si O Si O Si Si O O O O O O Si O O Si O O Si O O O O O Si O O O O Si O O Si Si O O Si O Si Si O O Si Si O O O O O O Si O O O O O O O Si O O Si O Si Si O O Si O O O Hf Hf O Hf Hf O Hf Hf O O O O O O Hf O O O O O O O O O Hf Hf O O O Hf Hf O O O Hf O O O O Hf O Hf O O Hf Hf O Hf Hf Hf Hf O O O O O Hf O Hf O O O O O Hf O O O Hf Ba Ba O O O O Ba Ba O Eu Ba O O O O Ba Eu", "tags": "10101111000111100010000110110000000110011110001110101001110001100001000111221222111212212211122122212112111212222121112212112121112222112121112211111111111111111", "positions_angstrom": [[-0.012, 1.588, 12.708], [3.743, 7.962, 6.35], [9.553, 8.63, 10.845], [6.683, 7.696, 8.245], [10.044, 6.925, 14.579], [1.248, 7.767, 9.734], [6.264, 9.582, 12.158], [2.692, 5.616, 9.378], [7.82, 4.75, 7.403], [2.595, 2.684, 7.679], [5.491, 1.182, 6.516], [3.313, 1.187, 15.476], [4.948, 5.569, 12.718], [5.631, 0.401, 12.865], [6.073, 9.809, 10.542], [7.615, 5.301, 8.921], [2.109, 6.927, 8.659], [10.08, 1.79, 8.516], [6.038, 6.765, 10.599], [6.416, 6.373, 9.129], [4.412, 10.348, 8.478], [3.906, 3.559, 7.998], [4.159, 0.345, 6.942], [7.789, 9.468, 12.579], [5.605, 8.136, 12.63], [9.396, 4.462, 7.239], [4.332, 2.871, 12.774], [4.302, 1.188, 10.761], [6.806, 7.455, 6.633], [1.114, 6.364, 7.527], [6.284, 1.548, 9.013], [2.072, 2.208, 9.116], [2.573, 7.153, 5.498], [4.028, 4.717, 9.119], [5.128, 5.672, 8.466], [0.538, 1.89, 11.131], [10.471, 8.788, 9.546], [6.64, 1.864, 7.447], [7.368, 5.939, 6.377], [2.436, 4.899, 12.379], [2.305, 0.566, 14.417], [9.396, 2.705, 12.954], [9.338, 9.148, 12.388], [9.496, 8.738, 6.705], [3.752, 9.564, 6.05], [1.523, 3.654, 7.006], [4.323, 1.289, 12.394], [0.74, 1.388, 9.615], [4.408, 4.172, 10.577], [0.493, 5.216, 5.31], [7.578, 6.077, 12.587], [6.892, 3.44, 7.17], [1.774, 9.597, 14.794], [9.544, 8.254, 8.266], [1.056, 6.641, 5.935], [0.694, 10.249, 9.478], [3.084, 0.399, 12.935], [1.111, 1.638, 13.918], [3.296, 7.754, 7.914], [2.926, 1.389, 6.789], [8.011, 1.134, 7.05], [2.162, 7.726, 19.991], [3.911, 4.359, 12.154], [10.473, 7.84, 5.753], [5.292, 7.533, 6.017], [9.605, 1.288, 7.022], [10.063, 10.273, 6.64], [5.282, 0.463, 9.71], [0.107, 3.94, 6.302], [7.954, 8.522, 6.163], [10.096, 2.412, 5.913], [6.153, 6.582, 12.206], [5.113, 1.228, 18.314], [8.898, 4.306, 16.583], [1.36, 4.322, 22.721], [8.079, 0.821, 24.103], [4.247, 2.593, 16.734], [4.078, 7.826, 22.528], [2.833, 0.823, 24.113], [5.494, 2.572, 23.003], [2.526, 4.542, 19.905], [1.591, 9.947, 19.392], [1.494, 2.773, 19.274], [9.33, 4.325, 22.517], [8.251, 2.442, 20.065], [9.329, 0.824, 22.521], [4.129, 2.576, 24.479], [5.402, 9.54, 20.86], [4.078, 0.826, 22.525], [0.246, 6.073, 23.003], [8.21, 10.268, 16.487], [2.254, 2.679, 17.535], [3.692, 4.202, 15.707], [9.327, 7.824, 22.518], [1.359, 7.825, 22.723], [0.896, 9.257, 17.611], [9.377, 2.575, 24.477], [6.937, 9.574, 24.527], [6.936, 6.069, 24.532], [9.182, 9.043, 17.526], [5.493, 9.573, 23.005], [7.644, 7.903, 18.05], [10.01, 7.144, 18.573], [1.686, 2.573, 24.538], [1.147, 6.15, 19.251], [9.44, 0.866, 20.423], [2.58, 1.249, 20.082], [1.687, 9.574, 24.538], [0.099, 4.269, 18.894], [2.831, 7.823, 24.115], [6.608, 0.823, 22.711], [4.079, 4.33, 22.527], [1.358, 0.823, 22.725], [3.556, 9.65, 19.157], [0.246, 2.572, 23.006], [8.656, 9.83, 19.396], [8.256, 5.973, 17.373], [5.181, 6.125, 20.887], [9.378, 9.569, 24.477], [8.082, 7.819, 24.104], [9.236, 4.176, 20.401], [6.935, 2.57, 24.526], [4.53, 0.781, 20.135], [4.184, 7.94, 20.253], [0.245, 9.572, 23.006], [1.937, 8.07, 16.312], [6.609, 4.323, 22.713], [3.772, 7.861, 15.728], [6.643, 5.91, 16.288], [5.981, 2.433, 15.869], [6.605, 7.821, 22.719], [2.831, 4.323, 24.114], [9.377, 6.07, 24.474], [8.082, 4.32, 24.102], [-0.157, 5.995, 20.901], [0.141, 2.614, 20.952], [4.128, 6.074, 24.489], [2.02, 6.38, 17.42], [1.685, 6.074, 24.534], [4.487, 4.371, 20.244], [0.31, 9.739, 20.9], [0.265, 1.057, 18.897], [4.13, 9.575, 24.484], [5.491, 6.07, 23.01], [2.917, 7.648, 13.125], [7.754, 2.074, 17.518], [9.771, 5.44, 14.094], [4.812, 7.343, 18.556], [9.348, 7.403, 15.967], [8.007, 5.43, 19.403], [5.651, 9.396, 17.028], [7.302, 4.072, 14.466], [1.167, 6.952, 14.853], [4.512, 5.89, 16.882], [1.073, 4.068, 15.682], [9.884, 7.974, 13.318], [4.804, 4.077, 18.319], [10.134, 10.51, 12.592], [5.193, 2.601, 20.856], [9.985, 4.899, 11.746], [8.567, 7.562, 20.273]]}, "run_times": ["melt and quench of 2 cells with the learned potential PET-MAD, 64 runs (161 atoms): 1,944 to 5,264 s each on 4 vCPUs (AMD EPYC, Intel Xeon).", "r²SCAN relaxation in VASP, 128 runs (161 atoms): 1,142 to 6,429 s each on 16 vCPUs (AMD EPYC, Intel Xeon).", "HSE06 single point in VASP, 4 runs (161 atoms): 1,401 to 2,580 s each on 16 vCPUs (AMD EPYC)."]}